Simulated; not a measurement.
{"formula": "BaMn2AsN2", "space_group": "P-1", "property": "electric field gradients and quadrupole couplings", "method": {"name": "r²SCAN", "program": "dft", "known_error": "In our tests on 74 crystals, none a known magnet or with a U, 83 quadrupole couplings lay typically 10% from the measured ones, but small ones can be far off, and in four salts with nearly degenerate d orbitals Fe's Mössbauer splittings were mostly 1.6 to 3 times too large."}, "notes": ["The gradients are for atoms at rest. Vzz is the tensor's principal value of largest size. A coupling is the size of eQVzz/h, for the isotope's tabulated quadrupole moment Q (Stone, IAEA, INDC(NDS)-0833, 2021). A site's number counts its element's sites in the structure's order.", "The gradients are those of the magnetic state, whose order, uneven filling of the orbitals or slight distortion can give a site a gradient or an asymmetry that the structure's symmetry forbids. Where it makes a site's atoms differ, the largest is given. An NQR line leaves out the hyperfine field of that order, which would split it.", "The remaining notes are on the crystal's structure and ground state.", "A non-collinear magnetic order, of which none was calculated, may be lower.", "r²SCAN can give a metal moments that are too large, or that the real one lacks, and can choose the wrong order."], "caution": "Some of these results are doubtful; see the notes after them.", "values": {"sites": {"Ba": {"Vzz_1e21_V_per_m2": -12.6, "asymmetry": 0.82, "isotope": "137Ba", "quadrupole_coupling_size_MHz": 72.2, "highest_NQR_line_MHz": 39.9}, "Mn1": {"Vzz_1e21_V_per_m2": 4.6, "asymmetry": 0.46, "isotope": "55Mn", "quadrupole_coupling_size_MHz": 36.7, "highest_NQR_line_MHz": 10.6}, "Mn2": {"Vzz_1e21_V_per_m2": -5.06, "asymmetry": 0.75, "isotope": "55Mn", "quadrupole_coupling_size_MHz": 40.3, "highest_NQR_line_MHz": 11.1}, "As": {"Vzz_1e21_V_per_m2": -6.61, "asymmetry": 0.68, "Vzz_axis": "at 20° to its shortest bond (to Mn)", "isotope": "75As", "quadrupole_coupling_size_MHz": 49.7, "highest_NQR_line_MHz": 26.7}, "N1": {"Vzz_1e21_V_per_m2": 1.87, "asymmetry": 0.82, "isotope": "14N", "quadrupole_coupling_size_MHz": 0.924, "highest_NQR_line_MHz": 0.881}, "N2": {"Vzz_1e21_V_per_m2": 2.61, "asymmetry": 0.56, "isotope": "14N", "quadrupole_coupling_size_MHz": 1.29, "highest_NQR_line_MHz": 1.15}}}, "structure": {"cell": {"a": 5.216, "b": 6.658, "c": 7.314, "alpha": 108.97, "beta": 94.97, "gamma": 98.5}, "sites": [["Ba", "2i", 0.2477, 0.3077, 0.1604], ["Mn", "2i", 0.0655, 0.1369, 0.6766], ["Mn", "2i", 0.4336, 0.8686, 0.3103], ["As", "2i", 0.2318, 0.7971, 0.575], ["N", "2i", 0.1618, 0.8904, 0.1594], ["N", "2i", 0.3607, 0.3142, 0.7829]], "relaxed_in": "r²SCAN", "starting_structure": "a calculated one from the Alexandria database"}, "ground_state": {"method": "r²SCAN", "program": "dft", "energy_above_hull_meV_per_atom": 187, "magnetic_order": "antiferromagnetic"}, "notes_on_the_results": {"notes": ["By Löwdin's projections, As's p orbital along the axis of Vzz holds 1.35 electrons, and the two across it 1.27 each on average. These counts move charge from anions to cations, so they compare only between sites with like neighbours, and to about 0.03 electron. In our tests an imbalance of under 0.2 electron followed the gradient poorly.", "At Ba, Mn1, Mn2, N1 and N2, a coarser mesh of k-points may change the gradient by up to a quarter, or by 0.04 × 10²¹ V/m² where it is small.", "Where the asymmetry is near 1, Vzz's sign and axis say little.", "The remaining notes are on the crystal's structure and ground state.", "The crystal's relaxation began in space group P2_1/m with 12 atoms in the primitive cell, and didn't keep that symmetry.", "The ground state's bands, in r²SCAN, touch or overlap only slightly, and that functional can close a real gap."]}, "run_times": {"this_property": ["r²SCAN single point with electric field gradients, 2 runs (24 atoms, spin-polarised): 1.7 min (210 k-points) and 3.3 min (420 k-points) on 16 vCPUs (AMD EPYC).", "r²SCAN single point (24 atoms, 210 k-points, spin-polarised): 2.6 min on 16 vCPUs (AMD EPYC).", "Together these used 2.0 vCPU-hours."]}}